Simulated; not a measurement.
{"formula": "C12H12Br2CdN2O2", "space_group": "P-1", "property": "point defect", "of": {"defect": "S on O's site"}, "method": {"name": "r²SCAN+rVV10 supercell at one k-point, searched from several starting structures in PBEsol, relaxed in VASP, given its energies by single points in our DFT code, corrected for its size, and set against HSE06's band edges", "program": "VASP 6.6.1 for the supercells' structures, with our DFT code for their energies, our DFT code for the band edges and the permittivity, and pydefect 0.10.1 for the correction", "known_error": "This sort of defect wasn't checked systematically, but donors' levels deeper than 0.1 eV were 0.4 eV from measured ones on average, and anion vacancies' 0.6 eV; formation energies were 0.5 eV off for Schottky and Frenkel pairs, nearly all in halides, and a like calculation of neutral oxygen vacancies was 0.8 eV off. All those tests but the oxygen vacancies' had VASP's energies for the supercells, and not our DFT code's. The cells weren't relaxed again in our DFT code, which would usually change the energies only slightly. A capture's relaxation and emission peak are more sensitive to that."}, "notes": ["Charges from +2 to −2 were calculated, in a supercell of 124 atoms whose images lie 10.7 Å apart. There, at one mean-value k-point, away from Γ, VASP relaxed 17 defect structures with PBEsol, and then, with r²SCAN+rVV10, the best at each charge that the defect held. A relaxation stops, often at its first step in the second functional, once it is predicted to gain under 4 meV more in the first or 8 meV in the second, and that gain is counted. One that runs out of steps may have up to 50 meV left. The size correction (after Kumagai and Oba) uses a static permittivity of 4.1 to 5.9 by axis.", "The remaining notes are on the crystal's structure and ground state.", "The gap in r²SCAN+rVV10 is typically 20 to 30% too narrow, by our tests."], "caution": "Some of these results are doubtful; see the notes after them.", "structure": {"cell": {"a": 4.011, "b": 7.966, "c": 9.972, "alpha": 83.56, "beta": 83.28, "gamma": 84.32}, "sites": [["N", "2i", 0.0224, 0.2136, 0.7972], ["H", "2i", 0.0359, 0.6003, 0.0653], ["H", "2i", 0.0717, 0.909, 0.6873], ["H", "2i", 0.1689, 0.4154, 0.332], ["H", "2i", 0.1951, 0.5907, 0.7535], ["H", "2i", 0.3896, 0.6125, 0.1505], ["H", "2i", 0.3374, 0.7063, 0.5263], ["Cd", "1a", 0, 0, 0], ["C", "2i", 0.0242, 0.508, 0.7216], ["C", "2i", 0.1151, 0.6182, 0.1634], ["C", "2i", 0.1921, 0.2382, 0.6802], ["C", "2i", 0.264, 0.9472, 0.6072], ["C", "2i", 0.3555, 0.1132, 0.5914], ["C", "2i", 0.409, 0.8349, 0.5164], ["O", "2i", 0.2161, 0.4004, 0.6263], ["Br", "2i", 0.4208, 0.188, 0.1024]], "relaxed_in": "r²SCAN+rVV10", "starting_structure": "a measured one from the Crystallography Open Database"}, "values": {"host_band_gap_eV": 3.48, "stable_charges": [2, 0], "transition_levels": [{"charges": "+2/0", "above_valence_band_eV": 0.01, "below_conduction_band_eV": 3.46}], "formation_energy_with_fermi_level_at_valence_band_top_eV": {"+2": null, "+1": 1.15, "0": 0.83}, "formation_energy_with_fermi_level_in_mid_gap_eV": 0.83, "growth_for_these_energies": {"chemical_potentials_from_elements_at_0_K_eV": {"S": -1.2, "O": -2.56}, "in_equilibrium_with": ["the phases into which the crystal would decompose, in its place", "elemental C", "solid CH₄ from the Materials Project", "solid H₂O from the Materials Project", "solid Cd(NH₃)₂Br₂ (structure by analogy)", "solid CdS from the Materials Project", "solid NH₄Br from the Materials Project", "solid Cd(OH)Br from our own calculations"]}}, "ground_state": {"method": "r²SCAN+rVV10", "program": "our DFT code", "energy_above_hull_meV_per_atom": 217, "magnetic_order": "none"}, "notes_on_the_results": {"notes": ["Aligned by the mean electrostatic potential, HSE06's valence-band top lies 0.39 eV below r²SCAN+rVV10's, and its conduction-band bottom 0.34 eV above r²SCAN+rVV10's, whose gap is 2.74 eV with the supercell's settings. Unless it is said below, a deep level stays put while those edges move, so its depth changes by that edge's shift.", "The formation energies and levels are from single points in our DFT code with r²SCAN+rVV10, at the same k-point, on the structures that VASP relaxed: the perfect cell's and the defect's at charges of +2, +1 and 0. The elements' energies are our DFT code's too, as the chemical potentials are. The structures, the spins, the orbitals that decide which states count and the relaxation that follows a capture are VASP's. So are r²SCAN's own gap and band edges above, and the energy by which the perfect crystal traps a carrier, which therefore compares only roughly with the energies here.", "The level (+2/0) takes more than one electron at once (negative U), and there the charge +1 lies 0.34 eV higher.", "At a charge of 0, it has 2 C at 1.75 to 1.79 Å, where O had 2 C at 1.35 to 1.45 Å, and lies 0.4 Å off the site. At a charge of +2, it has 2 C at 1.71 to 1.78 Å, where O had 2 C at 1.35 to 1.45 Å, and lies 0.7 Å off the site, and one H atom has moved 1.7 Å off its site.", "By these energies the crystal can't form from Br₂, H₂, N₂ and O₂ at 1000 K and 1 bar (−1.08 eV for Br, −0.71 eV for H, −1.03 eV for N and −1.10 eV for O), so, of the growths that its competing phases allow, the one that needs the least of those gases is taken, whether or not it is the best. These energies put the crystal 217 meV per atom above its competing phases of other formulas, so it is taken as level with them, which narrows the chemical potentials' range or fixes them.", "That near the valence-band top, and at so high a charge, (+2/0) may not lie in the gap at all, given the error of the correction for the cell's size.", "No growth is in equilibrium with so unstable a crystal. Its own atoms' chemical potentials are on average 0.22 eV higher than those that are used, and one element's may be many times that, which would shift the formation energies, but not the levels. The supercell's shape and volume were held, and the strain around this S reaches its images, so the formation energies may be too high or too low.", "The size correction reaches 1.7 eV, so the energy at a charge of +2 is less sure. The level (+2/0) lies inside r²SCAN's own valence band, and would leave the gap if it moved with that edge to HSE06's. By this method, the last hole at a charge of +2 is bound hardly more deeply, if at all, than one that traps itself in the perfect crystal, which gains 0.23 eV with its self-interaction avoided. So it may belong or pass to the host, and that charge may not be stable. An electron that might trap itself beside it wasn't sought. Only the nearest neighbours are listed, so longer bonds may be left out. HSE06 often makes so wide a gap too narrow, by a few tenths of an eV or, in the widest, by over 2 eV, so levels may lie further from one edge or both than is given, and one just inside the true gap may be missed. The edges' error also passes into the formation energies of charged states, and of those with a shallow or localised carrier.", "With two or more holes, this defect may have a lower structure than the search found, since the atoms around it can then bond or move in more ways than were tried. So the values that this is likeliest to change aren't given, and the others are for the structures that were found."]}, "run_times": {"this_property": ["Our DFT code, r²SCAN single point, 2 runs (31 atoms): 7 s (36 k-points) and 19 s (144 k-points) on 16 vCPUs (AMD EPYC).", "Our DFT code, r²SCAN single point with band energies, 3 runs (31 atoms, 36 k-points): from 6 s (bands at 15 k-points) to 15 s (bands at 114 k-points) on 16 vCPUs (AMD EPYC), summing to 30 s.", "Our DFT code, HSE06 single point with band energies (31 atoms, 36 k-points, bands at 2 k-points): 3.4 min on 16 vCPUs (AMD EPYC).", "Our DFT code, r²SCAN single point with band energies (31 atoms, 64 k-points, bands at 4 k-points): 8 s on 16 vCPUs (AMD EPYC).", "Our DFT code, r²SCAN DFPT Γ-point phonons, permittivity and Born charges with their ground state (31 atoms, 56 k-points, further k-points of its own for the field's response): 85 s on 16 vCPUs (AMD EPYC).", "pydefect, finite-size charge corrections, 20 runs: 2 to 3 s each on 4 vCPUs (AMD EPYC), summing to 54 s.", "Our DFT code, r²SCAN+rVV10 single point, 4 runs (124 atoms, 1 k-point): from 45 s to 2.8 min (spin-polarised, charged cell) on 4 vCPUs (Intel Xeon), summing to 5.2 min.", "Our DFT code, r²SCAN+rVV10 single point with band energies (31 atoms, 64 k-points, bands at 4 k-points): 44 s on 4 vCPUs (Intel Xeon).", "Its runs, timed or not, include those on the perfect crystal, and any on an element, but not those behind its hull of competing phases."]}}